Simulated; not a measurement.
{"formula": "Ni2GaTe3", "space_group": "P-3m1", "property": "relaxed structure and formation energy", "method": {"name": "r²SCAN+rVV10", "program": "dft", "known_error": "On layered crystals in our tests, it missed measured formation enthalpies by 0.08 eV per atom and volumes by 1.9% on average. Its competing phases and elements may have used any of our builds. Put on one zero, their energies agreed within 0.13 meV per atom in nine of ten, but about one magnetic run in fifty ended in another state."}, "notes": ["A learned potential took the relaxation's first steps, and DFT finished it. No distortion of lower symmetry was looked for, except any that an order of spins or orbitals brings, so the crystal may be unstable against one.", "The values with spin–orbit coupling rest on a further run, with no atom moved. All the others leave it out.", "The hull is built from a list of measured and predicted phases of these elements, in the same method. Most of those were relaxed by a learned potential and then loosely by DFT, which in a few left the potential's cell as it was.", "In our tests the cohesive energies of 22 transition metals missed by 0.4 eV per atom on average, and a compound carries its elements' errors in proportion.", "The states at the Fermi level are averaged over about 0.1 eV.", "A label such as Ni1 counts that element's sites, in the structure's order.", "The formation energy is relative to ferromagnetic fcc Ni, α-Ga and trigonal Te.", "Our list of phases has no other structure of this formula, so none was compared."], "structure": {"cell": {"a": 7.553, "c": 5.236}, "sites": [["Ni", "1a", 0, 0, 0], ["Ni", "3e", 0.5, 0, 0], ["Ga", "2d", "1/3", "2/3", 0.2453], ["Te", "6i", 0.1711, 0.8289, 0.7555]], "relaxed_in": "r²SCAN+rVV10", "before_relaxation": {"source": "a calculated one from the Alexandria database", "space_group": "P-3m1", "cell": {"a": 7.656, "c": 5.252}, "sites": [["Ni", "1a", 0, 0, 0], ["Ni", "3e", 0.5, 0, 0], ["Ga", "2d", "1/3", "2/3", 0.2524], ["Te", "6i", 0.1709, 0.8291, 0.7568]]}}, "values": {"formation_energy_eV_per_atom": -0.211, "energy_above_hull_meV_per_atom": 95, "cohesive_energy_eV_per_atom": 3.6, "band_gap_eV": 0.0, "states_at_fermi_level_per_eV_per_atom": 0.34, "unenhanced_sommerfeld_coefficient_mJ_per_K2_per_mol_of_atoms": 0.8, "density_g_per_cm3": 7.32, "volume_Å3_per_atom": 21.55, "magnetic_order": "none", "formation_energy_with_spin_orbit_eV_per_atom": -0.205, "band_gap_with_spin_orbit_eV": 0.0, "states_at_fermi_level_with_spin_orbit_per_eV_per_atom": 0.35, "dimensions_of_bonding": 2, "is_polar": false, "nearest_neighbours_Å": {"Ni–Te": 2.5, "Ni–Ga": 2.53}, "neighbours": {"Ni1": "6 Te at 2.58 Å [NiTe₆ octahedron, angles 83 to 97°]", "Ni2": "4 Te at 2.50 Å and 2 Ga at 2.53 Å", "Ga": "3 Ni at 2.53 Å and 6 Te (3 at 3.33 and 3 at 3.41 Å) [6 more Te at 3.78 Å]", "Te": "3 Ni (2 at 2.50 and 1 at 2.58 Å) and 2 Ga at 3.33 and 3.41 Å"}, "shortest_distances_of_other_pairs_Å": {"Ni–Ni": 3.78}, "lowest_mixture_of_other_formulas": [{"formula": "Ni3GaTe2", "space_group": "P6_3/mmc", "share_of_atoms": 0.447, "formation_energy_eV_per_atom": -0.31, "structure_is_from": "OQMD"}, {"formula": "NiTe2", "space_group": "P-3m1", "share_of_atoms": 0.329, "formation_energy_eV_per_atom": -0.245, "structure_is_from": "the Materials Project"}, {"formula": "Ga7Te10", "space_group": "R32", "share_of_atoms": 0.224, "formation_energy_eV_per_atom": -0.388, "structure_is_from": "the Materials Project"}], "energy_above_that_mixture_meV_per_atom": 95}, "notes_on_the_results": {"notes": ["Through its 6 Te, Ni1 shares edges with 6 Ni, and corners with 12 Ga. Through its 4 Te, Ni2 shares edges with 2 Ni and 4 Ga, and corners with 4 Ni (Ni–Te–Ni 98°). Through its 6 Te, Ga shares faces with 2 Ga, edges with 6 Ni, and corners with 6 Ni.", "The strongest bonds, judged by their lengths, form layers, and the shortest contact between those is Ga–Te at 3.41 Å.", "No lower state came from starting with parallel or opposed spins. The first, coarse run had moments, which died in the relaxation."]}, "run_times": {"relaxation_and_ground_state": ["The learned potential PET-OMat, first guess at the structure, which DFT may not use (12 atoms): 9 s on 4 vCPUs (AMD EPYC).", "r²SCAN+rVV10 single point, 5 runs (12 atoms): from 25 s (175 k-points, light settings) to 41 s (288 k-points, light settings) on 4 vCPUs (Intel Xeon), summing to 2.8 min.", "r²SCAN+rVV10 single point, 6 runs (spin-polarised, light settings): from 5 s (12 atoms, 175 k-points) to 64 s (24 atoms, 144 k-points) on 16 vCPUs, summing to 2.5 min.", "r²SCAN+rVV10 relaxation, 3 runs (12 atoms): from 13 s (480 k-points, 3 steps) to 24 s (175 k-points, spin-polarised, 6 steps) on 16 vCPUs (Intel Xeon), summing to 55 s.", "r²SCAN+rVV10 single point with band energies (12 atoms, 243 k-points, bands at 132 k-points): 16 s on 16 vCPUs (Intel Xeon).", "r²SCAN+rVV10 single point with density of states (12 atoms, 72 k-points, 576-point k-mesh for the density of states): 10 s on 16 vCPUs (Intel Xeon).", "r²SCAN+rVV10+SOC single point with density of states (12 atoms, 72 k-points, 576-point k-mesh for the density of states): 33 s on 16 vCPUs (Intel Xeon).", "Together these used 82 vCPU-minutes."]}}